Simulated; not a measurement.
{"step": "Al(N(CH3)2)Cl* → Al(N(CH3)2)* + Cl*", "face": "CoAl(110)", "about": "Part of a network of reactions for the thermal atomic layer deposition of CoAl on itself. The slab was cut from the crystal at rev-vdW-DF2's lattice (a = 2.839 Å), and is 6.2 Å thick, with its lowest 50% of atoms held and Al and Co outermost. It's the face that NiAl and RhAl have lowest in rev-vdW-DF2, and its surface energy is 5% above that of CoAl's own lowest, (210), at the middle of the film's range of chemical potentials. In rev-vdW-DF2's tests of this slab with Cl, CO and an adatom, a finer k-mesh than the energies' moved an energy of adsorption by up to 0.02 eV (0.8%), a wider cell (where the site was the same) by 0.006 eV (0.3%), and more held layers by 0.04 eV (1.9%), where the percentages are of those energies' mean size. The clean slab has no moment in rev-vdW-DF2, but r²SCAN+rVV10 has a magnetic state that is 41 meV an atom lower, which isn't used.", "method": "Plane-wave PAW DFT in our DFT code. rev-vdW-DF2 made the structures and vibrations, from starts that learned potentials proposed, and r²SCAN+rVV10, optB88-vdW and RPBE are single points on those structures. optB88-vdW is close kin to rev-vdW-DF2, so their agreement shows little, and RPBE has no dispersion, so it binds large fragments too weakly. A star marks what is adsorbed. Each fragment is alone in its cell on a clean face, where a film that grows is crowded and rough. Energies are electronic, with no zero-point energy unless they say so. The slab is Al32Co32, with its lowest 32 atoms held, in a cell of 0.91 nm² by 25 Å, with a dipole correction. Its k-mesh is 2×2 shifted for structures and 3×3 shifted for energies, which are extrapolated from a Gaussian smearing of 0.2 eV. Each energy had a search for lower electronic states. rev-vdW-DF2's also tested for a magnet, and the other methods have spin only where it found one. Wavenumbers are with the slab held still, so by the reduced mass the stretch of a bond to one of its atoms is too low, by up to about half where that atom is much the lighter. Reactants and products are each at their lowest found, and apart, from runs that aren't among those timed here. Atoms count as bonded within 1.22 times the sum of their covalent radii plus 0.1 Å, and hollows of different stacking aren't told apart.", "search": "The learned potential PET-MAD began 18 scans and 40 guesses with the bonds half made, and refined the lowest, which it also tried at 24 other places. Another learned potential climbed from 32 copies of the lowest tops. DFT tried 2 of the lowest paths, and a lower one may exist. Moves between sites and conformers are taken to be faster than the step. One calculator jumped between all these structures, which is the likely cause of any warning on its trajectory's energy.", "known_errors": ["Against 15 barriers of small molecules on Ru, Rh, Ir and NiAl, derived from measurements (three are those of functionals that match molecular beams, one of them RPBE), the mean absolute error was 0.41 eV (46% of the mean size) in rev-vdW-DF2, 0.50 (55%) in r²SCAN+rVV10, 0.35 (39%) in optB88-vdW and 0.16 (18%) in RPBE. On average rev-vdW-DF2 put the 7 from the gas 0.56 eV (77%) too low, the 5 splittings on the surface 0.29 eV (31%) too low and the 3 recombinations 0.28 eV (22%) too high. In rev-vdW-DF2, 29 differences between them of over 0.2 eV (0.87 on average) were 58% off, and 86% had the right sign. So rev-vdW-DF2 missed our pass mark (0.2 eV and 25%, with differences under 50% off and 85% right in sign). RPBE met it. Trends between faces are barely tested. No measured case had a halogen, a precursor or a large ligand, or was on Mo or a silicide.", "In all 26 whole reactions that were checked against tabulated enthalpies (of metal halides, carbonyls and RuO₄), all four methods put the way from the gaseous precursor to the film too far uphill, by a mean 1.6 to 1.9 eV a molecule (47% to 57% of the mean size). Their spread doesn't show this error, and how it's shared among the steps is unknown.", "A random 162 steps were searched again on PET-MAD alone, about three times as hard and from another seed. In rev-vdW-DF2 its top was over 0.1 eV lower (about 14% of a typical barrier) in 24, and that much higher in 11. Only 10 of the lower ones were converged saddles that lead to the products, and those were at most 0.5 eV lower.", "As a test of the program alone, VASP made r²SCAN+rVV10 single points on the same structures for 1099 steps of smaller fragments without spin. Its barriers differed from our DFT code's by a mean 0.004 eV (0.6% of their mean size), and by at most 0.03."], "outcome": "The top is a saddle that was converged on DFT's forces, with a negative curvature along its mode. DFT relaxations from its two sides gave the structures before and after it. Those could stop at 0.05 eV/Å, so either may be a shelf and no true minimum.", "top_above_the_reactants_eV": {"rev-vdW-DF2": 0.48, "r²SCAN+rVV10": 0.36, "optB88-vdW": 0.56, "RPBE": 0.38, "range": "0.20 eV, 45% of their mean size (0.20 eV without RPBE)"}, "reaction_energy_eV": {"rev-vdW-DF2": 0.04, "r²SCAN+rVV10": -0.14, "optB88-vdW": 0.15, "RPBE": -0.07, "range": "0.29 eV, of values near zero (0.29 eV without RPBE)", "signs": "differ"}, "rates": {"about": "By transition-state theory, at kT/h over the highest in free energy of the top and the two sides, with no tunnelling, diffusion or count of equivalent paths. Where two fragments meet, a constant is per site, and is to be multiplied by both coverages. The adsorbate's atoms vibrate harmonically on a rigid slab, with imaginary modes and those under 50 cm⁻¹ raised to that, which understates the entropy of what is loosely bound.", "°C": [200, 300, 400], "forward": {"rev-vdW-DF2_zero_point_change_to_the_top_eV": -0.02, "rev-vdW-DF2_prefactor_over_the_top_at_300_°C_per_s": "1.4e+13", "log10_rate_constant_per_s": {"rev-vdW-DF2": [8.2, 9.1, 9.7], "r²SCAN+rVV10": [9.5, 10.1, 10.6], "optB88-vdW": [7.3, 8.4, 9.1], "RPBE": [9.3, 10.0, 10.5], "range": [2.2, 1.7, 1.5], "range_without_RPBE": [2.2, 1.7, 1.5]}}, "backward": {"rev-vdW-DF2_zero_point_change_to_the_top_eV": -0.01, "rev-vdW-DF2_prefactor_over_the_top_at_300_°C_per_s": "3.4e+12", "log10_rate_constant_per_s": {"rev-vdW-DF2": [7.9, 8.7, 9.3], "r²SCAN+rVV10": [7.2, 8.1, 8.8], "optB88-vdW": [8.2, 9.0, 9.5], "RPBE": [7.8, 8.7, 9.3], "range": [1.0, 0.9, 0.7], "range_without_RPBE": [1.0, 0.9, 0.7]}}}, "in_rev-vdW-DF2": {"apart": {"Al(N(CH3)2)Cl*": "Al to 2 Al and 2 Co; N to 1 Al", "Al(N(CH3)2)*": "Al to 2 Al and 2 Co", "Cl*": "Cl to 1 Al and 2 Co"}, "along_the_path": {"before": {"eV_against_the_top_on_the_structures_mesh": -0.21, "parting_Al1–Cl11_Å": 2.27, "bonded": "Al to 2 Al and 1 Co; Cl to 1 Co"}, "top": {"eV_against_the_top_on_the_structures_mesh": 0.0, "parting_Al1–Cl11_Å": 2.63, "bonded": "Al to 2 Al and 2 Co; Cl to 1 Al and 1 Co"}, "after": {"eV_against_the_top_on_the_structures_mesh": -0.23, "parting_Al1–Cl11_Å": 3.33, "bonded": "Al to 2 Al and 2 Co; Cl to 1 Al and 2 Co"}}, "at_the_top": {"bonds_to_the_slab_Å": {"Al1–Co(s)": [2.31, 2.52], "Al1–Al(s)": [2.79, 2.84], "Cl11–Co(s)": [2.34], "Cl11–Al(s)": [2.63]}, "own_bonds_Å": {"Al1–N6": 1.79, "C2–N6": 1.45, "N6–C7": 1.46, "Al1–Cl11": 2.63}, "bader_charge_e": 0.28, "bader_charges_e": {"Al1": 1.72, "C2": 0.36, "N6": -1.42, "C7": 0.34, "Cl11": -0.7}, "work_function_eV": {"clean": 5.0, "with_it": 4.5}, "d_band_centre_of_the_bonded_atoms_when_clean_eV": -0.72, "largest_move_of_a_slab_atom_Å": 0.14, "wavenumbers_cm-1": "81i 31 50 62 91 119 144 185 195 229 231 273 292 391 644 972 1051 1076 1120 1147 1258 1395 1419 1423 1433 1446 1466 2871 2877 2904 2914 2976 3029", "structure_Å": "Al1 0.00 0.00 1.82; C2 0.05 0.65 4.69; H3 0.59 0.03 5.44; H4 0.72 1.46 4.38; H5 -0.81 1.10 5.21; N6 -0.38 -0.15 3.56; C7 -1.29 -1.21 3.97; H8 -0.80 -1.90 4.69; H9 -2.19 -0.80 4.45; H10 -1.61 -1.81 3.10; Cl11 1.91 1.79 2.02; Al(s) -1.56 1.35 -0.06; Al(s) 1.82 -1.05 -0.09; Co(s) 0.95 1.37 -0.07; Co(s) -0.65 -0.99 -0.16; Al(s) 3.48 1.26 -0.03"}}, "run_times": ["a search for a fragment's poses with the learned potential PET-MAD (75 atoms): 574 s on 16 vCPUs (AMD EPYC).", "a search for a step's saddles with the learned potential PET-MAD (75 atoms): 779 s on 16 vCPUs (Intel Xeon).", "rev-vdW-DF2 search for a saddle and its ends in our DFT code, with the learned potential PET-MAD choosing the steps (75 atoms): 412 s on 16 vCPUs (Intel Xeon).", "rev-vdW-DF2 relaxation of a slab in our DFT code (64 atoms): 17 s on 16 vCPUs (AMD EPYC).", "rev-vdW-DF2 single point on a slab in our DFT code, with a search for lower electronic states, 3 runs (64 to 75 atoms): 11 to 347 s each on 16 vCPUs (AMD EPYC).", "r²SCAN+rVV10 single point on a slab in our DFT code, with a search for lower electronic states, 2 runs (64 to 75 atoms): 66 to 196 s each on 16 vCPUs (AMD EPYC, Intel Xeon).", "optB88-vdW single point on a slab in our DFT code, with a search for lower electronic states, 2 runs (64 to 75 atoms): 23 to 29 s each on 16 vCPUs (AMD EPYC).", "RPBE single point on a slab in our DFT code, with a search for lower electronic states, 2 runs (64 to 75 atoms): 18 to 39 s each on 16 vCPUs (AMD EPYC).", "searches for saddles and their ends with a learned potential, and not DFT (75 atoms): 18 s on one shared H100.", "rev-vdW-DF2 force constants of an adsorbate by finite differences in our DFT code, 2 runs (75 atoms): 298 to 402 s each on 16 vCPUs (AMD EPYC)."]}